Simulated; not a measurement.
{"series": "A molecule breaks one of a surface atom's bonds (the proton's relay: none; the surface: α-cristobalite SiO₂(101) with 4.9 single silanols per nm²; the site: 1; the bond: to *O (a back bond); the atom's end groups: F₃; the atom's bonds to the solid: 1; the earlier steps: 2 × HF; the reacting element: Ge)", "what_changes": "the etchant", "about": "These values are gathered from the members' own records, and the series may have further members that aren't given here. A pair of members is compared in the methods that have both. The methods disagree on it if two put it in opposite orders, each by more than any stated margin, and it's otherwise too close to tell if one is within that margin. Signs are counted likewise. A percentage is null where the mean size is within the margin. Agreement between methods doesn't show that they're right.", "quantities": [{"quantity": "the barrier from the lowest earlier minimum on the surface to the saddle, in eV", "methods_and_checks": [{"for": ["HCl", "H₂O"], "about": "Plane-wave PAW DFT on slabs in VASP 6.6.1, with no zero-point terms. A learned potential proposed the structures, r²SCAN+rVV10 converged them, and any other method is a single point on those. Where 17 saddles from the same search were set against experiments, mostly for small molecules on silicon and metals, r²SCAN+rVV10's energy from the gas was off by 0.38 eV on average (70% of their mean size), and too low in 16. Against seven measured activation energies of eliminations from silanes, halodisilanes and germanes in the gas, r²SCAN+rVV10 with zero-point terms was off by 0.18 eV on average (8%), and missed our mark on the changes between like reactions (0.28 eV off, or about 100% of their mean size). On those molecules ωB97M-V (7%) and CCSD(T) (5%) met our marks. The highest step of one atom's removal didn't predict the measured activation energies of eight whole etches of Si and SiO₂, and missed our mark. Three of those, all by halogens or their atoms, had a stage for which no path to a stable product was found, and the other five were off by 0.8 eV on average (about 80%). These checks, and any counts of repeated searches, are from calculations in our DFT code, another code. The quickest 26 of 28 steps that were searched afresh in both codes had the same sort of outcome, though in one a search found only a part of the path. Their r²SCAN+rVV10 barriers and other energies differed by a mean 0.018 eV (under 2%), and by at most 0.05 eV but for two reaction energies (0.13 and 0.28 eV), whose searches probably found different products. The other 2 weren't compared. RPBE has no dispersion term, so can put a state that dispersion binds, as it does a large adsorbed molecule, far too high. The methods' agreement is therefore also counted without it. A value “on a cluster” is a hybrid's on the slab, corrected to the named method on a cluster that is cut from it, and so isn't independent of that hybrid's."}, {"for": ["HF"], "about": "Plane-wave PAW DFT on slabs in VASP 6.6.1, with no zero-point terms. A learned potential proposed the structures, r²SCAN+rVV10 converged them, and any other method is a single point on those. Where 17 saddles from the same search were set against experiments, mostly for small molecules on silicon and metals, r²SCAN+rVV10's energy from the gas was off by 0.38 eV on average (70% of their mean size), and too low in 16. Against seven measured activation energies of eliminations from silanes, halodisilanes and germanes in the gas, r²SCAN+rVV10 with zero-point terms was off by 0.18 eV on average (8%), and missed our mark on the changes between like reactions (0.28 eV off, or about 100% of their mean size). On those molecules ωB97M-V (7%) and CCSD(T) (5%) met our marks. The highest step of one atom's removal didn't predict the measured activation energies of eight whole etches of Si and SiO₂, and missed our mark. Three of those, all by halogens or their atoms, had a stage for which no path to a stable product was found, and the other five were off by 0.8 eV on average (about 80%). These checks, and any counts of repeated searches, are from calculations in our DFT code, another code. The quickest 26 of 28 steps that were searched afresh in both codes had the same sort of outcome, though in one a search found only a part of the path. Their r²SCAN+rVV10 barriers and other energies differed by a mean 0.018 eV (under 2%), and by at most 0.05 eV but for two reaction energies (0.13 and 0.28 eV), whose searches probably found different products. The other 2 weren't compared. RPBE has no dispersion term, so can put a state that dispersion binds, as it does a large adsorbed molecule, far too high. The methods' agreement is therefore also counted without it."}], "members": [{"member": "HCl", "note": "Its own record lists a doubt. Its path starts after some of the surface's atoms have changed their bonds, whose barrier wasn't calculated. It counts from a form of the surface 0.27 eV below the prepared one.", "r²SCAN+rVV10": 1.14, "HSE06-D3(BJ)": 1.29, "rev-vdW-DF2": 1.12, "RPBE": 1.37, "ωB97M-V on a cluster": 1.37}, {"member": "HF", "note": "Its own record lists a doubt. It counts from an adsorbed form off the path, in which the gas lies 5.3 Å from the nearest of the surface's reacting atoms, and 0.41 eV of it in r²SCAN+rVV10 is only the rise from there to the path's start. It counts from a form of the surface 0.27 eV below the prepared one.", "r²SCAN+rVV10": 0.87, "HSE06-D3(BJ)": 1.09, "rev-vdW-DF2": 0.91, "RPBE": 1.16}, {"member": "H₂O", "note": "Its own record lists a doubt. Its path starts after some of the surface's atoms have changed their bonds, whose barrier wasn't calculated. It counts from a form of the surface 0.27 eV below the prepared one. ", "HSE06-D3(BJ)": 1.07, "rev-vdW-DF2": 0.98, "RPBE": 0.95, "ωB97M-V on a cluster": 1.12}]}, {"quantity": "the largest rise on the whole way from the reactants to the products, any desorption included, in eV", "methods_and_checks": [{"for": ["HCl", "H₂O"], "about": "Plane-wave PAW DFT on slabs in VASP 6.6.1, with no zero-point terms. A learned potential proposed the structures, r²SCAN+rVV10 converged them, and any other method is a single point on those. Where 17 saddles from the same search were set against experiments, mostly for small molecules on silicon and metals, r²SCAN+rVV10's energy from the gas was off by 0.38 eV on average (70% of their mean size), and too low in 16. Against seven measured activation energies of eliminations from silanes, halodisilanes and germanes in the gas, r²SCAN+rVV10 with zero-point terms was off by 0.18 eV on average (8%), and missed our mark on the changes between like reactions (0.28 eV off, or about 100% of their mean size). On those molecules ωB97M-V (7%) and CCSD(T) (5%) met our marks. The highest step of one atom's removal didn't predict the measured activation energies of eight whole etches of Si and SiO₂, and missed our mark. Three of those, all by halogens or their atoms, had a stage for which no path to a stable product was found, and the other five were off by 0.8 eV on average (about 80%). These checks, and any counts of repeated searches, are from calculations in our DFT code, another code. The quickest 26 of 28 steps that were searched afresh in both codes had the same sort of outcome, though in one a search found only a part of the path. Their r²SCAN+rVV10 barriers and other energies differed by a mean 0.018 eV (under 2%), and by at most 0.05 eV but for two reaction energies (0.13 and 0.28 eV), whose searches probably found different products. The other 2 weren't compared. RPBE has no dispersion term, so can put a state that dispersion binds, as it does a large adsorbed molecule, far too high. The methods' agreement is therefore also counted without it. A value “on a cluster” is a hybrid's on the slab, corrected to the named method on a cluster that is cut from it, and so isn't independent of that hybrid's."}, {"for": ["HF"], "about": "Plane-wave PAW DFT on slabs in VASP 6.6.1, with no zero-point terms. A learned potential proposed the structures, r²SCAN+rVV10 converged them, and any other method is a single point on those. Where 17 saddles from the same search were set against experiments, mostly for small molecules on silicon and metals, r²SCAN+rVV10's energy from the gas was off by 0.38 eV on average (70% of their mean size), and too low in 16. Against seven measured activation energies of eliminations from silanes, halodisilanes and germanes in the gas, r²SCAN+rVV10 with zero-point terms was off by 0.18 eV on average (8%), and missed our mark on the changes between like reactions (0.28 eV off, or about 100% of their mean size). On those molecules ωB97M-V (7%) and CCSD(T) (5%) met our marks. The highest step of one atom's removal didn't predict the measured activation energies of eight whole etches of Si and SiO₂, and missed our mark. Three of those, all by halogens or their atoms, had a stage for which no path to a stable product was found, and the other five were off by 0.8 eV on average (about 80%). These checks, and any counts of repeated searches, are from calculations in our DFT code, another code. The quickest 26 of 28 steps that were searched afresh in both codes had the same sort of outcome, though in one a search found only a part of the path. Their r²SCAN+rVV10 barriers and other energies differed by a mean 0.018 eV (under 2%), and by at most 0.05 eV but for two reaction energies (0.13 and 0.28 eV), whose searches probably found different products. The other 2 weren't compared. RPBE has no dispersion term, so can put a state that dispersion binds, as it does a large adsorbed molecule, far too high. The methods' agreement is therefore also counted without it."}], "members": [{"member": "HCl", "note": "Its own record lists a doubt. Its path starts after some of the surface's atoms have changed their bonds, whose barrier wasn't calculated. It counts from a form of the surface 0.27 eV below the prepared one.", "r²SCAN+rVV10": 1.14, "HSE06-D3(BJ)": 1.29, "rev-vdW-DF2": 1.12, "RPBE": 1.37, "ωB97M-V on a cluster": 1.37}, {"member": "HF", "note": "Its own record lists a doubt. It counts from a form of the surface 0.27 eV below the prepared one.", "r²SCAN+rVV10": 1.01, "HSE06-D3(BJ)": 1.09, "rev-vdW-DF2": 0.91, "RPBE": 1.16}, {"member": "H₂O", "note": "Its own record lists a doubt. Its path starts after some of the surface's atoms have changed their bonds, whose barrier wasn't calculated. It counts from a form of the surface 0.27 eV below the prepared one. ", "r²SCAN+rVV10": 1.29, "HSE06-D3(BJ)": 1.07, "rev-vdW-DF2": 0.98, "RPBE": 1.06, "ωB97M-V on a cluster": 1.12}], "agreement": {"margin": 0.03, "all methods but RPBE and ωB97M-V on a cluster": {"on_each_member's_sign": {"agree": 3, "disagree": 0}, "on_each_pair's_order": {"agree": 1, "disagree": 1, "too_close_to_tell": 1}}, "all methods": {"on_each_member's_sign": {"agree": 3, "disagree": 0}, "on_each_pair's_order": {"agree": 1, "disagree": 2}}, "HSE06-D3(BJ) against r²SCAN+rVV10": {"on_each_member's_sign": {"agree": 3, "disagree": 0}, "on_each_pair's_order": {"agree": 1, "disagree": 1, "too_close_to_tell": 1}, "mean_difference": 0.00333, "mean_absolute_difference_as_percent_of_the_mean_size": 13.1, "mean_absolute_difference_in_changes_between_members_as_percent_of_their_mean_size": 132.1}, "rev-vdW-DF2 against r²SCAN+rVV10": {"on_each_member's_sign": {"agree": 3, "disagree": 0}, "on_each_pair's_order": {"agree": 2, "disagree": 1}, "mean_difference": -0.143, "mean_absolute_difference_as_percent_of_the_mean_size": 12.5, "mean_absolute_difference_in_changes_between_members_as_percent_of_their_mean_size": 103.6}, "RPBE against r²SCAN+rVV10": {"on_each_member's_sign": {"agree": 3, "disagree": 0}, "on_each_pair's_order": {"agree": 1, "disagree": 2}, "mean_difference": 0.05, "mean_absolute_difference_as_percent_of_the_mean_size": 17.7, "mean_absolute_difference_in_changes_between_members_as_percent_of_their_mean_size": 164.3}, "ωB97M-V on a cluster against r²SCAN+rVV10": {"on_each_member's_sign": {"agree": 2, "disagree": 0}, "on_each_pair's_order": {"agree": 0, "disagree": 1}, "mean_difference": 0.03, "mean_absolute_difference_as_percent_of_the_mean_size": 16.5, "mean_absolute_difference_in_changes_between_members_as_percent_of_their_mean_size": 266.7}}}, {"quantity": "the saddle's energy from the gas, in eV", "methods_and_checks": [{"for": ["HCl", "H₂O"], "about": "Plane-wave PAW DFT on slabs in VASP 6.6.1, with no zero-point terms. A learned potential proposed the structures, r²SCAN+rVV10 converged them, and any other method is a single point on those. Where 17 saddles from the same search were set against experiments, mostly for small molecules on silicon and metals, r²SCAN+rVV10's energy from the gas was off by 0.38 eV on average (70% of their mean size), and too low in 16. Against seven measured activation energies of eliminations from silanes, halodisilanes and germanes in the gas, r²SCAN+rVV10 with zero-point terms was off by 0.18 eV on average (8%), and missed our mark on the changes between like reactions (0.28 eV off, or about 100% of their mean size). On those molecules ωB97M-V (7%) and CCSD(T) (5%) met our marks. The highest step of one atom's removal didn't predict the measured activation energies of eight whole etches of Si and SiO₂, and missed our mark. Three of those, all by halogens or their atoms, had a stage for which no path to a stable product was found, and the other five were off by 0.8 eV on average (about 80%). These checks, and any counts of repeated searches, are from calculations in our DFT code, another code. The quickest 26 of 28 steps that were searched afresh in both codes had the same sort of outcome, though in one a search found only a part of the path. Their r²SCAN+rVV10 barriers and other energies differed by a mean 0.018 eV (under 2%), and by at most 0.05 eV but for two reaction energies (0.13 and 0.28 eV), whose searches probably found different products. The other 2 weren't compared. RPBE has no dispersion term, so can put a state that dispersion binds, as it does a large adsorbed molecule, far too high. The methods' agreement is therefore also counted without it. A value “on a cluster” is a hybrid's on the slab, corrected to the named method on a cluster that is cut from it, and so isn't independent of that hybrid's."}, {"for": ["HF"], "about": "Plane-wave PAW DFT on slabs in VASP 6.6.1, with no zero-point terms. A learned potential proposed the structures, r²SCAN+rVV10 converged them, and any other method is a single point on those. Where 17 saddles from the same search were set against experiments, mostly for small molecules on silicon and metals, r²SCAN+rVV10's energy from the gas was off by 0.38 eV on average (70% of their mean size), and too low in 16. Against seven measured activation energies of eliminations from silanes, halodisilanes and germanes in the gas, r²SCAN+rVV10 with zero-point terms was off by 0.18 eV on average (8%), and missed our mark on the changes between like reactions (0.28 eV off, or about 100% of their mean size). On those molecules ωB97M-V (7%) and CCSD(T) (5%) met our marks. The highest step of one atom's removal didn't predict the measured activation energies of eight whole etches of Si and SiO₂, and missed our mark. Three of those, all by halogens or their atoms, had a stage for which no path to a stable product was found, and the other five were off by 0.8 eV on average (about 80%). These checks, and any counts of repeated searches, are from calculations in our DFT code, another code. The quickest 26 of 28 steps that were searched afresh in both codes had the same sort of outcome, though in one a search found only a part of the path. Their r²SCAN+rVV10 barriers and other energies differed by a mean 0.018 eV (under 2%), and by at most 0.05 eV but for two reaction energies (0.13 and 0.28 eV), whose searches probably found different products. The other 2 weren't compared. RPBE has no dispersion term, so can put a state that dispersion binds, as it does a large adsorbed molecule, far too high. The methods' agreement is therefore also counted without it."}], "members": [{"member": "HCl", "note": "Its own record lists a doubt. Its path starts after some of the surface's atoms have changed their bonds, whose barrier wasn't calculated. It counts from a form of the surface 0.27 eV below the prepared one.", "r²SCAN+rVV10": 0.79, "HSE06-D3(BJ)": 0.94, "rev-vdW-DF2": 0.78, "RPBE": 1.4, "ωB97M-V on a cluster": 1.02}, {"member": "HF", "note": "Its own record lists a doubt. It counts from a form of the surface 0.27 eV below the prepared one.", "r²SCAN+rVV10": 0.21, "HSE06-D3(BJ)": 0.49, "rev-vdW-DF2": 0.31, "RPBE": 0.87}, {"member": "H₂O", "note": "Its own record lists a doubt. Its path starts after some of the surface's atoms have changed their bonds, whose barrier wasn't calculated. It counts from a form of the surface 0.27 eV below the prepared one. ", "HSE06-D3(BJ)": 0.57, "rev-vdW-DF2": 0.39, "RPBE": 1.06, "ωB97M-V on a cluster": 0.58}]}, {"quantity": "the adsorption energy, in eV", "methods_and_checks": [{"for": ["HCl", "H₂O"], "about": "Plane-wave PAW DFT on slabs in VASP 6.6.1, with no zero-point terms. A learned potential proposed the structures, r²SCAN+rVV10 converged them, and any other method is a single point on those. Where 17 saddles from the same search were set against experiments, mostly for small molecules on silicon and metals, r²SCAN+rVV10's energy from the gas was off by 0.38 eV on average (70% of their mean size), and too low in 16. Against seven measured activation energies of eliminations from silanes, halodisilanes and germanes in the gas, r²SCAN+rVV10 with zero-point terms was off by 0.18 eV on average (8%), and missed our mark on the changes between like reactions (0.28 eV off, or about 100% of their mean size). On those molecules ωB97M-V (7%) and CCSD(T) (5%) met our marks. The highest step of one atom's removal didn't predict the measured activation energies of eight whole etches of Si and SiO₂, and missed our mark. Three of those, all by halogens or their atoms, had a stage for which no path to a stable product was found, and the other five were off by 0.8 eV on average (about 80%). These checks, and any counts of repeated searches, are from calculations in our DFT code, another code. The quickest 26 of 28 steps that were searched afresh in both codes had the same sort of outcome, though in one a search found only a part of the path. Their r²SCAN+rVV10 barriers and other energies differed by a mean 0.018 eV (under 2%), and by at most 0.05 eV but for two reaction energies (0.13 and 0.28 eV), whose searches probably found different products. The other 2 weren't compared. RPBE has no dispersion term, so can put a state that dispersion binds, as it does a large adsorbed molecule, far too high. The methods' agreement is therefore also counted without it. A value “on a cluster” is a hybrid's on the slab, corrected to the named method on a cluster that is cut from it, and so isn't independent of that hybrid's."}, {"for": ["HF"], "about": "Plane-wave PAW DFT on slabs in VASP 6.6.1, with no zero-point terms. A learned potential proposed the structures, r²SCAN+rVV10 converged them, and any other method is a single point on those. Where 17 saddles from the same search were set against experiments, mostly for small molecules on silicon and metals, r²SCAN+rVV10's energy from the gas was off by 0.38 eV on average (70% of their mean size), and too low in 16. Against seven measured activation energies of eliminations from silanes, halodisilanes and germanes in the gas, r²SCAN+rVV10 with zero-point terms was off by 0.18 eV on average (8%), and missed our mark on the changes between like reactions (0.28 eV off, or about 100% of their mean size). On those molecules ωB97M-V (7%) and CCSD(T) (5%) met our marks. The highest step of one atom's removal didn't predict the measured activation energies of eight whole etches of Si and SiO₂, and missed our mark. Three of those, all by halogens or their atoms, had a stage for which no path to a stable product was found, and the other five were off by 0.8 eV on average (about 80%). These checks, and any counts of repeated searches, are from calculations in our DFT code, another code. The quickest 26 of 28 steps that were searched afresh in both codes had the same sort of outcome, though in one a search found only a part of the path. Their r²SCAN+rVV10 barriers and other energies differed by a mean 0.018 eV (under 2%), and by at most 0.05 eV but for two reaction energies (0.13 and 0.28 eV), whose searches probably found different products. The other 2 weren't compared. RPBE has no dispersion term, so can put a state that dispersion binds, as it does a large adsorbed molecule, far too high. The methods' agreement is therefore also counted without it."}], "members": [{"member": "HCl", "note": "Its own record lists a doubt. Its path starts after some of the surface's atoms have changed their bonds, whose barrier wasn't calculated. It counts from a form of the surface 0.27 eV below the prepared one.", "r²SCAN+rVV10": -0.36, "rev-vdW-DF2": -0.33, "RPBE": 0.03, "ωB97M-V on a cluster": -0.34}, {"member": "HF", "note": "Its own record lists a doubt. It counts from a form of the surface 0.27 eV below the prepared one.", "r²SCAN+rVV10": -0.66, "HSE06-D3(BJ)": -0.6, "rev-vdW-DF2": -0.61, "RPBE": -0.29}, {"member": "H₂O", "note": "Its own record lists a doubt. Its path starts after some of the surface's atoms have changed their bonds, whose barrier wasn't calculated. It counts from a form of the surface 0.27 eV below the prepared one.", "r²SCAN+rVV10": -0.73, "HSE06-D3(BJ)": -0.5, "rev-vdW-DF2": -0.59, "RPBE": 0.11, "ωB97M-V on a cluster": -0.54}]}, {"quantity": "the reaction energy, in eV", "methods_and_checks": [{"for": ["HCl", "H₂O"], "about": "Plane-wave PAW DFT on slabs in VASP 6.6.1, with no zero-point terms. A learned potential proposed the structures, r²SCAN+rVV10 converged them, and any other method is a single point on those. Where 17 saddles from the same search were set against experiments, mostly for small molecules on silicon and metals, r²SCAN+rVV10's energy from the gas was off by 0.38 eV on average (70% of their mean size), and too low in 16. Against seven measured activation energies of eliminations from silanes, halodisilanes and germanes in the gas, r²SCAN+rVV10 with zero-point terms was off by 0.18 eV on average (8%), and missed our mark on the changes between like reactions (0.28 eV off, or about 100% of their mean size). On those molecules ωB97M-V (7%) and CCSD(T) (5%) met our marks. The highest step of one atom's removal didn't predict the measured activation energies of eight whole etches of Si and SiO₂, and missed our mark. Three of those, all by halogens or their atoms, had a stage for which no path to a stable product was found, and the other five were off by 0.8 eV on average (about 80%). These checks, and any counts of repeated searches, are from calculations in our DFT code, another code. The quickest 26 of 28 steps that were searched afresh in both codes had the same sort of outcome, though in one a search found only a part of the path. Their r²SCAN+rVV10 barriers and other energies differed by a mean 0.018 eV (under 2%), and by at most 0.05 eV but for two reaction energies (0.13 and 0.28 eV), whose searches probably found different products. The other 2 weren't compared. RPBE has no dispersion term, so can put a state that dispersion binds, as it does a large adsorbed molecule, far too high. The methods' agreement is therefore also counted without it. A value “on a cluster” is a hybrid's on the slab, corrected to the named method on a cluster that is cut from it, and so isn't independent of that hybrid's."}, {"for": ["HF"], "about": "Plane-wave PAW DFT on slabs in VASP 6.6.1, with no zero-point terms. A learned potential proposed the structures, r²SCAN+rVV10 converged them, and any other method is a single point on those. Where 17 saddles from the same search were set against experiments, mostly for small molecules on silicon and metals, r²SCAN+rVV10's energy from the gas was off by 0.38 eV on average (70% of their mean size), and too low in 16. Against seven measured activation energies of eliminations from silanes, halodisilanes and germanes in the gas, r²SCAN+rVV10 with zero-point terms was off by 0.18 eV on average (8%), and missed our mark on the changes between like reactions (0.28 eV off, or about 100% of their mean size). On those molecules ωB97M-V (7%) and CCSD(T) (5%) met our marks. The highest step of one atom's removal didn't predict the measured activation energies of eight whole etches of Si and SiO₂, and missed our mark. Three of those, all by halogens or their atoms, had a stage for which no path to a stable product was found, and the other five were off by 0.8 eV on average (about 80%). These checks, and any counts of repeated searches, are from calculations in our DFT code, another code. The quickest 26 of 28 steps that were searched afresh in both codes had the same sort of outcome, though in one a search found only a part of the path. Their r²SCAN+rVV10 barriers and other energies differed by a mean 0.018 eV (under 2%), and by at most 0.05 eV but for two reaction energies (0.13 and 0.28 eV), whose searches probably found different products. The other 2 weren't compared. RPBE has no dispersion term, so can put a state that dispersion binds, as it does a large adsorbed molecule, far too high. The methods' agreement is therefore also counted without it."}], "members": [{"member": "HCl", "note": "Its own record lists a doubt. Its path starts after some of the surface's atoms have changed their bonds, whose barrier wasn't calculated. It counts from a form of the surface 0.27 eV below the prepared one. It's to the lowest product found. The path's own is +0.29 eV in r²SCAN+rVV10.", "r²SCAN+rVV10": 0.13, "HSE06-D3(BJ)": 0.03, "rev-vdW-DF2": -0.07, "RPBE": -0.67}, {"member": "HF", "note": "Its own record lists a doubt. It counts from a form of the surface 0.27 eV below the prepared one. It's to the lowest product found. The path's own is +0.34 eV in r²SCAN+rVV10.", "r²SCAN+rVV10": 0.29, "HSE06-D3(BJ)": 0.23, "rev-vdW-DF2": 0.11, "RPBE": -0.51}, {"member": "H₂O", "note": "Its own record lists a doubt. Its path starts after some of the surface's atoms have changed their bonds, whose barrier wasn't calculated. It counts from a form of the surface 0.27 eV below the prepared one. It's to the lowest product found. The path's own is +0.56 eV in r²SCAN+rVV10.", "r²SCAN+rVV10": 0.43, "HSE06-D3(BJ)": 0.36, "rev-vdW-DF2": 0.23, "RPBE": -0.34}], "agreement": {"margin": 0.03, "all methods but RPBE": {"on_each_member's_sign": {"agree": 2, "disagree": 1}, "on_each_pair's_order": {"agree": 3, "disagree": 0}}, "all methods": {"on_each_member's_sign": {"agree": 0, "disagree": 3}, "on_each_pair's_order": {"agree": 3, "disagree": 0}}, "HSE06-D3(BJ) against r²SCAN+rVV10": {"on_each_member's_sign": {"agree": 2, "disagree": 0, "too_close_to_tell": 1}, "on_each_pair's_order": {"agree": 3, "disagree": 0}, "mean_difference": -0.0767, "mean_absolute_difference_as_percent_of_the_mean_size": 27.1, "mean_absolute_difference_in_changes_between_members_as_percent_of_their_mean_size": 13.3}, "rev-vdW-DF2 against r²SCAN+rVV10": {"on_each_member's_sign": {"agree": 2, "disagree": 1}, "on_each_pair's_order": {"agree": 3, "disagree": 0}, "mean_difference": -0.193, "mean_absolute_difference_as_percent_of_the_mean_size": 68.2, "mean_absolute_difference_in_changes_between_members_as_percent_of_their_mean_size": 6.7}, "RPBE against r²SCAN+rVV10": {"on_each_member's_sign": {"agree": 0, "disagree": 3}, "on_each_pair's_order": {"agree": 3, "disagree": 0}, "mean_difference": -0.79, "mean_absolute_difference_as_percent_of_the_mean_size": 278.8, "mean_absolute_difference_in_changes_between_members_as_percent_of_their_mean_size": 10.0}}}]}